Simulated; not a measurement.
{"formula": "Ba2In2Se5", "space_group": "Pbca", "property": "relaxed structure and ground state", "method": {"name": "AM05", "program": "VASP 6.6.1", "in_general": "The crystal is relaxed with density functional theory in VASP, a plane-wave PAW code, using AM05, a GGA functional, with spin. DFT starts from a learned potential's guess (PET-MAD or PET-OMat) where that lies near the starting structure, and from the starting structure too where the guess goes far. A few collinear magnetic orders are tried wherever a moment survives, and the relaxation keeps the starting symmetry unless such an order lowers it. All this is at 0 K, for perfectly ordered crystals, without zero-point energy, spin–orbit coupling, a Hubbard U or long-range dispersion forces. VASP gives the energies, forces and stresses, and our own optimiser moves the atoms and the cell, with the stress corrected for the finite cutoff."}, "values": {"volume_Å3_per_atom": 30.9, "density_g_per_cm3": 5.37, "formation_energy_eV_per_atom": -1.257, "band_gap_eV": 1.45, "least_direct_gap_eV": 1.45, "magnetic_order": "none"}, "structure": {"cell": {"a": 12.32, "b": 13.653, "c": 13.226}, "sites": [["Ba", "8c", 0.0014, 0.1932, 0.0279], ["Ba", "8c", 0.2511, 0.6886, 0.7469], ["In", "8c", 0.0593, 0.5521, 0.1979], ["In", "8c", 0.2265, 0.0298, 0.4661], ["Se", "8c", 0.004, 0.7295, 0.2202], ["Se", "8c", 0.0696, 0.572, 0.8902], ["Se", "8c", 0.0906, 0.025, 0.879], ["Se", "8c", 0.2367, 0.0408, 0.1461], ["Se", "8c", 0.2399, 0.2151, 0.4895]], "relaxed_in": "AM05", "starting_structure": "a measured one from the Crystallography Open Database", "before_relaxation": {"space_group": "Pbca", "cell": {"a": 12.225, "b": 13.657, "c": 13.182}, "sites": [["Ba", "8c", 0.0049, 0.1926, 0.0299], ["Ba", "8c", 0.2496, 0.6904, 0.744], ["In", "8c", 0.0602, 0.5511, 0.1957], ["In", "8c", 0.2281, 0.0267, 0.4651], ["Se", "8c", 0.0022, 0.7264, 0.2174], ["Se", "8c", 0.0675, 0.5734, 0.8928], ["Se", "8c", 0.0906, 0.0261, 0.876], ["Se", "8c", 0.2334, 0.0431, 0.1449], ["Se", "8c", 0.2403, 0.2113, 0.4874]]}}, "measured": ["Measured at an unlisted temperature: a = 12.225 Å, b = 13.657 Å and c = 13.182 Å (Eisenmann and Hofmann, Zeitschrift für anorganische und allgemeine Chemie 580, 151, 1990; COD 1539701). The relaxed volume is 1.1% larger. In the measured cell, the relaxed fractional coordinates put every atom within 0.06 Å of its measured place."], "notes_on_the_results": {"notes": ["Relaxed Ba₂In₂Se₅: space group Pbca, 72 atoms in the primitive cell, 30.90 Å³ per atom, 5.37 g/cm³", "Neighbours: Ba1 has 8 Se at 3.22 to 3.90 Å. Ba2 has 8 Se (7 at 3.26 to 3.47 and 1 at 3.93 Å) [1 more Se at 4.61 Å]. In1 and In2 have 4 Se at 2.53 to 2.64 Å [InSe₄, with angles of 94 to 129°]. Se1 and Se5 have 1 In at 2.53 to 2.55 Å and 4 Ba at 3.23 to 3.47 Å. Se2 has 2 In at 2.58 and 2.60 Å (106° apart) and 2 Ba at 3.34 and 3.49 Å. Se3 has 2 In at 2.64 Å (114° apart) and 3 Ba (1 at 3.22, 1 at 3.42 and 1 at 3.44 Å). Se4 has 2 In at 2.61 Å (95° apart) and 3 Ba (1 at 3.41, 1 at 3.90 and 1 at 3.93 Å). The shortest In–In distance is 3.86 Å.", "Formation energy: −1.257 eV per atom, from bcc Ba (space group Im-3m), tetragonal In (space group I4/mmm) and trigonal Se (space group P3_121).", "Magnetism: no moments survive from a start with parallel spins.", "Band gap (AM05): 1.45 eV, direct, at Γ."]}, "run_times": {"this_calculation": ["The learned potential PET-MAD, first guess at the structure, which DFT may not use (72 atoms): 16 s on 4 vCPUs (Intel Xeon).", "VASP, AM05 single point, 2 runs (72 atoms): 22 min (2 k-points, spin-polarised, light settings) and 67 min (3×3×3 k-mesh) on 32 vCPUs (Intel Xeon).", "The learned potential PET-OMat, finite-difference Hessian to precondition DFT's relaxation (72 atoms): 18 s on 4 vCPUs (AMD EPYC).", "VASP, AM05 relaxation (72 atoms, 2 k-points, 4 steps): 41 min on 32 vCPUs (Intel Xeon).", "VASP, AM05 single point with band energies (72 atoms, 4 k-points, bands at 48 k-points): 4.9 h on 32 vCPUs (AMD EPYC).", "Together these used 226 vCPU-hours."]}}